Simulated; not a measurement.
{"formula": "YPtAs", "space_group": "P6_3/mmc", "property": "orbital make-up of the electronic states", "method": {"name": "r²SCAN, with Löwdin's projections of the states", "program": "our DFT code", "known_error": "In our tests on 61 crystals, our DFT code and VASP agreed within 0.05 eV on a centre and 1 point on a share nine times in ten, but another choice of orbitals often changes a share by 10 to 60% of itself, and typically moves a centre by 0.1 eV, or by 0.3 for an early metal's d and 0.7 for a metal's p."}, "notes": ["Our DFT code projects the states on free atoms' orbitals, made orthogonal by Löwdin's method, and our own script averages over energy, so counts and shares are approximate.", "A shell's centre is the mean energy of the middle 80% of its filled states, over all its element's atoms, and its marks are the means around their 10% and 90% points. Its count includes its share of the bonds, so a formally empty shell has one too.", "Energies are from the Fermi level, and states are counted down to −12 eV, or −17 for Y 4d, As 4s and As 4p. A shell may have gaps between its marks, so its centre is a mean and needn't be a level. Weight in a distant band can pull a mark far out, and the centre too.", "Densities of states are of both spins, and are converged to about 5%, except beside narrow peaks and in dips. Those at the Fermi level are averaged over about 0.1 eV, so beside a steep edge they take in its tail.", "The rest of the states lies in shells that aren't named, such as most elements' outer s, or in no orbital, as between the atoms. Most metals' empty p shells aren't projected on, so their neighbours' counts and shares take in part of that weight.", "The d shell of Y is wide enough to take in part of the neighbours' states, so its weight in the filled states and at the Fermi level can be too high.", "These states are calculated without spin–orbit coupling, which would split Pt 5d."], "structure": {"cell": {"a": 4.268, "c": 15.354}, "sites": [["Y", "2a", 0, 0, 0], ["Y", "2b", 0, 0, 0.25], ["Pt", "4f", "1/3", "2/3", 0.1346], ["As", "4f", "1/3", "2/3", 0.6172]], "relaxed_in": "r²SCAN", "starting_structure": "a calculated one from the Materials Project"}, "values": {"filled_shells": {"Y 4d": {"electrons_per_atom": 2.0, "centre_eV": -3.19, "lower_mark_eV": null, "upper_mark_eV": -0.7}, "Pt 5d": {"electrons_per_atom": 8.9, "centre_eV": -3.74, "lower_mark_eV": -5.6, "upper_mark_eV": -1.8}, "As 4s": {"electrons_per_atom": 1.5, "centre_eV": -12.02, "lower_mark_eV": -12.6, "upper_mark_eV": -7.0}, "As 4p": {"electrons_per_atom": 3.8, "centre_eV": -3.97, "lower_mark_eV": -6.5, "upper_mark_eV": -1.0}}, "states_at_the_fermi_level_per_eV_per_atom": 0.23, "mean_states_per_eV_per_atom_in_ranges_from_the_fermi_level": {"−1.5 to 0 eV": 0.51, "−0.3 to 0 eV": 0.21, "0 to 0.3 eV": 0.25, "0 to 1.5 eV": 0.38}, "shares_at_the_fermi_level_percent": {"Y 4d": 53, "As 4p": 14, "Pt 5d": 12, "As 4s": 1, "the rest": 20}, "states_at_the_fermi_level_per_eV_per_atom_of_its_element": {"Y 4d": 0.37, "Pt 5d": 0.085, "As 4s": 0.01, "As 4p": 0.096}}, "ground_state": {"method": "r²SCAN", "program": "our DFT code", "energy_above_hull_meV_per_atom": 0, "magnetic_order": "none"}, "notes_on_the_results": {"notes": ["Part of Y 4d lies far down, among the s bands, which pull its lower mark down to −8.6 eV, so that isn't given as a value.", "Within 1.5 eV of the Fermi level the density of states, per eV and atom and averaged over about 0.1 eV, is highest (0.90) at −1.15 eV. Within 1.5 eV of the Fermi level it is lowest (0.19) at −0.25 eV."]}, "run_times": {"this_property": ["Our DFT code, r²SCAN single point with density of states (12 atoms, 300 k-points, 1,620-point k-mesh for the density of states): 14 s on 16 vCPUs (AMD EPYC)."]}}